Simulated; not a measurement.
{"formula": "Ce2Th3PuP6", "space_group": "C2/m", "property": "relaxed structure and formation energy", "method": {"name": "r²SCAN", "program": "dft", "known_error": "On compounds of Pa to Cm in our tests, with or without rVV10, it missed over 50 measured formation enthalpies by 0.07 to 0.08 eV per atom and 147 volumes by 2.2% on average."}, "notes": ["A learned potential took the relaxation's first steps, and DFT finished it. No distortion of lower symmetry was looked for, except any that an order of spins or orbitals brings, so the crystal may be unstable against one.", "The values with spin–orbit coupling rest on a further run, with no atom moved and the spins started along c. All the others leave it out. With Pa to Cm we haven't tested the coupling's effect on the formation energy against measurement, and it can differ much between functionals and between programs.", "The hull is built from a list of measured and predicted phases of these elements, in the same method. Most of those were relaxed by a learned potential and then loosely by DFT, which in a few left the potential's cell as it was.", "In our tests the cohesive energies of Th to Cm missed by up to 1 eV per atom.", "The density takes Pu's mass number as 244.", "The states at the Fermi level are averaged over about 0.1 eV.", "A label such as Th1 counts that element's sites, in the structure's order.", "Our list of phases has no other structure of this formula, so none was compared.", "r²SCAN leaves the 4f electron of trivalent Ce at the Fermi level, which can make an insulator a metal. A partly filled 4f shell has several states in r²SCAN, and a calculation can end in one that is up to 0.1 eV per atom above the lowest.", "A partly filled 5f shell has several states in r²SCAN, and a calculation can end in one that is up to 0.1 eV per atom above the lowest, with another gap and another ranking of the magnetic orders. In our tests, r²SCAN's volumes for metals with moments on plutonium ran from 6% too small to 10% too large.", "The moments on plutonium are the spins alone, without the orbital moment, which opposes the spin and is usually as large or larger. The real moments on plutonium, and their order, may be quite different, and in many such metals they vanish. With five 5f electrons plutonium's real moment is about 1 μB at most, and with six it is zero, so a larger spin here doesn't mean a larger real moment.", "Thorium and plutonium have no stable isotopes, so this crystal is radioactive.", "DFT can miss strong correlation in the 5f bands of plutonium, so the real states at the Fermi level may be quite different.", "r²SCAN can give a metal moments that are too large, or that the real one lacks, and can choose the wrong order.", "The moment on Ce is the spin alone, without the orbital moment, which opposes the spin and is usually larger."], "caution": "Some of these results are doubtful; see the notes after them.", "structure": {"cell": {"a": 18.113, "b": 4.156, "c": 8.319, "beta": 103.1}, "sites": [["Ce", "4i", 0.3337, 0, 0.1676], ["Th", "2a", 0, 0, 0], ["Th", "4i", 0.3331, 0, 0.6651], ["Pu", "2c", 0, 0, 0.5], ["P", "4i", 0.166, 0, 0.5808], ["P", "4i", 0.1657, 0, 0.086], ["P", "4i", 0.5011, 0, 0.2509]], "relaxed_in": "r²SCAN", "before_relaxation": {"source": "a calculated one from the Alexandria database", "left_out_as_compressed": true, "compared_with": "the relaxed cell, which is over 3% larger"}}, "values": {"formation_energy_eV_per_atom": -1.731, "energy_above_hull_meV_per_atom": 13, "cohesive_energy_eV_per_atom": 5.84, "band_gap_eV": 0.0, "states_at_fermi_level_per_eV_per_atom": 0.75, "unenhanced_sommerfeld_coefficient_mJ_per_K2_per_mol_of_atoms": 1.77, "density_g_per_cm3": 7.66, "volume_Å3_per_atom": 25.42, "magnetic_order": "ferrimagnetic", "kind_of_order_is_decided_in_this_method": false, "net_moment_μB_per_formula_unit": 3.48, "formation_energy_with_spin_orbit_eV_per_atom": -1.727, "band_gap_with_spin_orbit_eV": 0.0, "states_at_fermi_level_with_spin_orbit_per_eV_per_atom": 0.82, "dimensions_of_bonding": 3, "is_polar": false, "nearest_neighbours_Å": {"Th–P": 2.92, "Pu–P": 2.93, "Ce–P": 2.95}, "neighbours": {"Ce": "6 P (3 at 2.95, 2 at 2.96 and 1 at 2.97 Å) [CeP₆ octahedron]", "Th1 and Th2": "6 P at 2.92 to 2.95 Å [ThP₆ octahedron]", "Pu": "6 P (2 at 2.93 and 4 at 2.94 Å) [PuP₆ octahedron]", "P1": "3 Th (2 at 2.92 and 1 at 2.95 Å), 1 Pu at 2.93 Å and 2 Ce at 2.95 Å", "P2": "3 Th (1 at 2.92 and 2 at 2.93 Å) and 3 Ce (2 at 2.96 and 1 at 2.97 Å)", "P3": "3 Th (1 at 2.92 and 2 at 2.94 Å), 2 Pu at 2.94 Å and 1 Ce at 2.95 Å"}, "lowest_mixture_of_other_formulas": [{"formula": "CeThP2", "space_group": "R-3m", "share_of_atoms": 0.667, "formation_energy_eV_per_atom": -1.774, "structure_is_from": "Alexandria"}, {"formula": "ThPuP2", "space_group": "R-3m", "share_of_atoms": 0.333, "formation_energy_eV_per_atom": -1.684, "structure_is_from": "Alexandria"}], "energy_above_that_mixture_meV_per_atom": 13}, "notes_on_the_results": {"notes": ["Through its 6 P, Ce shares edges with 4 Ce, 6 Th and 2 Pu, and corners with 6 Th. Through its 6 P, Th1 shares edges with 4 Ce, 6 Th and 2 Pu, and corners with 2 Ce and 4 Pu. Through its 6 P, Th2 shares edges with 4 Ce, 6 Th and 2 Pu, and corners with 5 Ce and 1 Pu. Through its 6 P, Pu shares edges with 4 Ce, 6 Th and 2 Pu, and corners with 6 Th.", "The formation energy is relative to fcc Ce, fcc Th, distorted δ-Pu (not its usual form, antiferromagnetic in r²SCAN, unlike the real metal) and black P (measured enthalpies usually start from red P or else from white P, which lies higher).", "The magnetic order is undecided, since the lowest states are too close to rank with confidence."]}, "run_times": {"relaxation_and_ground_state": ["The learned potential PET-OMat, first guess at the structure, which DFT may not use (12 atoms): 10 s on 4 vCPUs (AMD EPYC).", "r²SCAN single point (12 atoms, 36 k-points, spin-polarised): 9.1 min on 4 vCPUs (Intel Xeon).", "r²SCAN single point, 16 runs (spin-polarised): from 79 s (12 atoms, 192 k-points, light settings) to 1.7 h (24 atoms, 96 k-points, light settings) on 16 vCPUs (Intel Xeon), summing to 6.3 h.", "r²SCAN single point, 3 runs (24 atoms, spin-polarised): from 37 min (144 k-points) to 55 min (96 k-points, light settings) on 32 vCPUs (Intel Xeon), summing to 2.3 h.", "r²SCAN relaxation, with its SCF unconverged, 4 runs (spin-polarised): from 2.2 min (12 atoms, 162 k-points) to 14 min (24 atoms, 144 k-points) on 16 vCPUs (Intel Xeon), summing to 30 min.", "r²SCAN relaxation, 3 runs (12 atoms, spin-polarised): from 6.2 min (144 k-points, 4 steps) to 33 min (162 k-points, 6 steps) on 16 vCPUs (Intel Xeon), summing to 48 min.", "r²SCAN relaxation, 3 runs (24 atoms, spin-polarised, 4 steps): from 30 min to 71 min (both of those: 144 k-points) on 32 vCPUs, summing to 2.4 h.", "r²SCAN single point, with its SCF unconverged, 4 runs (24 atoms, spin-polarised): from 9.3 min (144 k-points) to 32 min (96 k-points, light settings) on 16 vCPUs (Intel Xeon), summing to 65 min.", "r²SCAN single point with band energies (12 atoms, 288 k-points, bands at 225 k-points, spin-polarised): 11 min on 16 vCPUs (Intel Xeon).", "r²SCAN single point with density of states (12 atoms, 80 k-points, 640-point k-mesh for the density of states, spin-polarised): 73 s on 16 vCPUs (Intel Xeon).", "r²SCAN+SOC single point with density of states (12 atoms, 80 k-points, 640-point k-mesh for the density of states): 14 min on 16 vCPUs (AMD EPYC).", "Together these used 297 vCPU-hours."]}}